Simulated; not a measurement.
{"formula": "SrPb2NpO6", "space_group": "R3", "property": "relaxed structure and formation energy", "method": {"name": "r²SCAN", "program": "dft", "known_error": "On compounds of Pa to Cm in our tests, with or without rVV10, it missed over 50 measured formation enthalpies by 0.07 to 0.08 eV per atom and 147 volumes by 2.2% on average."}, "notes": ["A learned potential took the relaxation's first steps, and DFT finished it. No distortion of lower symmetry was looked for, except any that an order of spins or orbitals brings, so the crystal may be unstable against one.", "The values with spin–orbit coupling rest on a further run, with no atom moved and the spins started along c. All the others leave it out. With Pa to Cm we haven't tested the coupling's effect on the formation energy against measurement, and it can differ much between functionals and between programs.", "The hull is built from a list of measured and predicted phases of these elements, in the same method. Most of those were relaxed by a learned potential and then loosely by DFT, which in a few left the potential's cell as it was.", "In our tests the cohesive energies of Th to Cm missed by up to 1 eV per atom.", "Without spin–orbit coupling, which lowers free atoms of Tl, Pb, Bi and Po, the cohesive energy is too high.", "A label such as Pb1 counts that element's sites, in the structure's order.", "The formation energy is relative to fcc Sr (ferromagnetic in r²SCAN, unlike the real metal; the moments lower that metal by about 8 meV per Sr atom), fcc Pb, α-Np and O₂ molecules.", "Our list of phases has no other structure of this formula, so none was compared.", "A partly filled 5f shell has several states in r²SCAN, and a calculation can end in one that is up to 0.1 eV per atom above the lowest, with another gap and another ranking of the magnetic orders.", "The moments on neptunium are the spins alone, without the orbital moment, which opposes the spin and is usually as large or larger. The real moments on neptunium, and their order, may be quite different, or they may vanish.", "Neptunium has no stable isotope, so this crystal is radioactive.", "With spin–orbit coupling a gap in r²SCAN is usually too narrow, so it needn't be nearer the real one than the gap without.", "r²SCAN can choose the wrong magnetic order, or give one to a crystal that really has none."], "caution": "Some of these results are doubtful; see the notes after them.", "structure": {"cell": {"a": 6.157, "c": 15.249}, "sites": [["Sr", "3a", 0, 0, 0], ["Pb", "3a", 0, 0, 0.2239], ["Pb", "3a", 0, 0, 0.7304], ["Np", "3a", 0, 0, 0.5102], ["O", "9b", 0.0341, 0.758, 0.596], ["O", "9b", 0.0778, 0.3471, 0.108]], "relaxed_in": "r²SCAN", "before_relaxation": {"source": "a calculated one from the Alexandria database", "space_group": "R3", "cell": {"a": 6.191, "c": 15.575}, "sites": [["Sr", "3a", 0, 0, 0], ["Pb", "3a", 0, 0, 0.2211], ["Pb", "3a", 0, 0, 0.7288], ["Np", "3a", 0, 0, 0.5105], ["O", "9b", 0.0336, 0.756, 0.5948], ["O", "9b", 0.0763, 0.3492, 0.1083]]}}, "values": {"formation_energy_eV_per_atom": -2.384, "energy_above_hull_meV_per_atom": 81, "cohesive_energy_eV_per_atom": 5.27, "band_gap_eV": 2.13, "gap_is_direct": false, "least_direct_gap_eV": 2.17, "density_g_per_cm3": 8.31, "volume_Å3_per_atom": 16.69, "magnetic_order": "ferromagnetic", "kind_of_order_is_decided_in_this_method": false, "net_moment_μB_per_formula_unit": 1.0, "formation_energy_with_spin_orbit_eV_per_atom": -2.349, "band_gap_with_spin_orbit_eV": 1.75, "dimensions_of_bonding": 3, "is_polar": true, "nearest_neighbours_Å": {"Np–O": 2.07, "Sr–O": 2.43, "Pb–O": 2.53}, "neighbours": {"Sr": "6 O (3 at 2.43 and 3 at 2.55 Å) [SrO₆ octahedron, angles 83 to 102°]", "Pb1": "6 O (3 at 2.53 and 3 at 2.63 Å)", "Pb2": "6 O (3 at 2.58 and 3 at 2.60 Å)", "Np": "6 O (3 at 2.07 and 3 at 2.09 Å) [NpO₆ octahedron, angles 84 to 97°]", "O1": "1 Np at 2.07 Å, 1 Sr at 2.43 Å and 2 Pb at 2.53 and 2.60 Å", "O2": "1 Np at 2.09 Å, 1 Sr at 2.55 Å and 2 Pb at 2.58 and 2.63 Å"}, "shortest_distances_of_other_pairs_Å": {"Pb–Np": 3.36, "Sr–Pb": 3.41}, "lowest_mixture_of_other_formulas": [{"formula": "SrNpO4", "space_group": "Pbcm", "share_of_atoms": 0.6, "formation_energy_eV_per_atom": -3.276, "structure_is_by_analogy": true}, {"formula": "PbO", "space_group": "P4/nmm", "share_of_atoms": 0.4, "formation_energy_eV_per_atom": -1.248, "structure_is_from": "the Materials Project"}], "energy_above_that_mixture_meV_per_atom": 81}, "notes_on_the_results": {"notes": ["The lowest orders that were compared lie within 1 meV per magnetic atom of each other, so in this method the crystal would order only below about 10 K, if at all, unless other pairs of spins couple more strongly.", "Through its 6 O, Sr shares a face with 1 Pb, edges with 3 Pb, and corners with 3 Pb and 6 Np. Through its 6 O, Pb1 shares a face with 1 Sr, edges with 3 Np, and corners with 3 Sr and 6 Pb (Pb–O–Pb 112 to 119°). Through its 6 O, Pb2 shares a face with 1 Np, edges with 3 Sr, and corners with 6 Pb (Pb–O–Pb 112 to 119°) and 3 Np. Through its 6 O, Np shares a face with 1 Pb, edges with 3 Pb, and corners with 6 Sr and 3 Pb.", "The magnetic order is undecided, since the lowest states are too close to rank with confidence.", "The band gap is indirect, from Γ to a point near k = (0.43, 0.19, 0.32). Both edges of the gap belong to the majority spin. The least direct gap within one spin lies at a point near k = (0.44, 0.15, 0.33). r²SCAN puts the filled 5f levels of neptunium too high and the empty ones too low, so the real gap may be much wider than r²SCAN's, as it was by 1.5 to 2 eV in our tests of three dioxides. Here k is in the reciprocal axes of the conventional cell."]}, "run_times": {"relaxation_and_ground_state": ["The learned potential PET-OMat, first guess at the structure, which DFT may not use (10 atoms): 7 s on 4 vCPUs (Intel Xeon).", "r²SCAN single point, 6 runs: from 12 s (10 atoms, 50 k-points, light settings) to 78 s (10 atoms, 6×6×6 k-mesh, spin-polarised) on 4 vCPUs (Intel Xeon), summing to 3.8 min.", "r²SCAN single point, 7 runs (spin-polarised): from 15 s (20 atoms, 25 k-points, light settings) to 2.8 min (20 atoms, 108 k-points) on 16 vCPUs (Intel Xeon), summing to 6.6 min.", "r²SCAN relaxation (10 atoms, 4×4×4 k-mesh, spin-polarised, 7 steps): 57 s on 16 vCPUs (Intel Xeon).", "r²SCAN single point with band energies, 2 runs (10 atoms, 6×6×6 k-mesh, spin-polarised): 34 s (bands at 28 k-points) and 46 s (bands at 80 k-points) on 16 vCPUs (Intel Xeon).", "r²SCAN single point with band energies (10 atoms, 50 k-points, bands at 18 k-points, spin-polarised): 54 s on 4 vCPUs (Intel Xeon).", "r²SCAN+SOC single point with band energies, 2 runs (10 atoms, 50 k-points): 67 s (bands at 18 k-points) and 4.9 min (with a search for the band edges over many further k-points) on 16 vCPUs (Intel Xeon).", "Together these used 4.3 vCPU-hours."]}}